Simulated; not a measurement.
{"formula": "HfTiZn4", "space_group": "F-43m", "property": "a calculation that gave no result", "of": {"calculation": "magnetocrystalline anisotropy", "settings": {"functional": "r2SCAN", "self-consistent": false}}, "method": {"name": "magnetocrystalline anisotropy, for the crystal as relaxed in r²SCAN", "program": "dft"}, "notes": ["The remaining notes are on the crystal's structure and ground state.", "r²SCAN can give a metal moments that are too large, or that the real one lacks, and can choose the wrong order."], "structure": {"cell": {"a": 7.186}, "sites": [["Hf", "4a", 0, 0, 0], ["Ti", "4c", 0.25, 0.25, 0.25], ["Zn", "16e", 0.6249, 0.6249, 0.6249]], "relaxed_in": "r²SCAN", "starting_structure": "a calculated one from the Alexandria database"}, "ground_state": {"method": "r²SCAN", "program": "dft", "energy_above_hull_meV_per_atom": 0, "magnetic_order": "ferromagnetic"}, "notes_on_the_results": {"notes": ["No orbital moments are given, since the spins' response to spin–orbit coupling could not be solved. By its cubic symmetry the crystal has no anisotropy of second order."]}, "run_times": {"this_calculation": ["r²SCAN single point with force-theorem magnetic anisotropy, stopped by an error (6 atoms, 432 k-points, spin-polarised): 13 s on 16 vCPUs (AMD EPYC)."]}}